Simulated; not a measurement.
{"formula": "CoP2O6", "space_group": "C2/c", "property": "magnetic ordering temperature, exchange couplings and magnons", "method": {"name": "r²SCAN+U (U = 2.3 eV on Co) fit to collinear orders' energies, with a classical Monte Carlo", "program": "The DFT code and UppASD 6.0.2", "known_error": "On oxides and fluorides with a U it was mostly too low, and came within a quarter of the measured ordering temperature for 7 of 9 in our first test but only 1 of 11 in a second, where it gave 0.1 to 2 times the measured one, and it was far too high for a ferromagnetic iodide."}, "notes": ["The couplings are from the energies of collinear orders, with the relaxed crystal held. 16 runs were made, in cells of up to 36 atoms. The k-meshes have 24 to 48 points.", "The magnons are from linear spin-wave theory without anisotropy.", "The Curie–Weiss temperature is much rougher than an ordering temperature, and can have the wrong sign where couplings compete.", "A coupling's neighbours are the number of such pairs that an atom of its first site has, on average.", "With the same couplings, quantum spins S would have mean-field and Curie–Weiss temperatures (S + 1)/S times as large as these classical ones.", "With a U the couplings and magnons may still be too strong. Classical spins order too low, which can hide that in the temperature.", "The remaining notes are on the crystal's structure and ground state.", "A crystal with this formula and space group has been made, but this one began from another, predicted structure, and needn't have the same arrangement of atoms.", "In our tests on oxides, the gap in r²SCAN with a U missed measured ones by 0.5 eV on average, and was about as often too wide as too narrow.", "r²SCAN+U can choose the wrong magnetic order, or give one to a crystal that really has none."], "caution": "The crystal's structure or ground state is in some doubt; see the notes after the results.", "values": {"neel_temperature_K": 16, "mean_field_temperature_K": 22, "curie_weiss_temperature_K": -1.0, "model_keeps_the_order": true, "magnon_bandwidth_meV": 5.5, "fastest_magnon_speed_km_per_s": 1.4, "slowest_magnon_speed_km_per_s": 0.8, "mean_spins_with_what_they_induce_μB": {"Co": 3.0}, "chief_couplings": [{"pair": "Co–Co", "distance_Å": 3.2, "neighbours": 2, "spins": "parallel", "J_meV": 1.33}, {"pair": "Co–Co", "distance_Å": 4.99, "neighbours": 2, "spins": "parallel", "J_meV": 0.02}, {"pair": "Co–Co", "distance_Å": 5.33, "neighbours": 2, "spins": "opposed", "J_meV": -0.57}, {"pair": "Co–Co", "distance_Å": 6.61, "neighbours": 4, "spins": "opposed", "J_meV": -0.46}, {"pair": "Co–Co", "distance_Å": 6.62, "neighbours": 2, "spins": "opposed", "J_meV": 0.0}, {"pair": "Co–Co", "distance_Å": 7.29, "neighbours": 4, "spins": "opposed", "J_meV": 0.0}, {"pair": "Co–Co", "distance_Å": 7.31, "neighbours": 2, "spins": "parallel", "J_meV": 0.0}]}, "structure": {"cell": {"a": 9.793, "b": 8.872, "c": 4.994, "beta": 108.43}, "sites": [["Co", "4e", 0, 0.1127, 0.25], ["P", "8f", 0.2118, 0.4106, 0.2398], ["O", "8f", 0.15, 0.2571, 0.1921], ["O", "8f", 0.127, 0.0713, 0.6597], ["O", "8f", 0.1467, 0.4946, 0.4565]], "relaxed_in": "r²SCAN+U (U = 2.3 eV on Co)", "starting_structure": "a calculated one from the Alexandria database"}, "ground_state": {"method": "r²SCAN+U", "program": "dft", "energy_above_hull_meV_per_atom": 0, "magnetic_order": "antiferromagnetic"}, "notes_on_the_results": {"notes": ["They are fitted to E = −Σ J e·e over pairs of unit vectors, so a positive J favours parallel spins. There are 7 couplings, out to 7.3 Å, which take in those of longer bonds. The fit misses the energies by 0.00 meV per spin, where those energies span 4.5 meV per spin.", "All of one atom's couplings add up to: Co +5.67 meV. In such a sum each counts as positive where it favours this order. In the model, parallel spins lie 3.0 meV per spin above this order, with the structure held.", "In the model this order is stable against every small turn, so no spiral, canting or other order lies lower.", "The remaining notes are on the crystal's structure and ground state.", "The crystal's relaxation moved far from the starting structure."]}, "run_times": {"this_property": ["r²SCAN+U single point, 14 runs (36 atoms, spin-polarised): from 11 s (24 k-points) to 33 s (36 k-points) on 16 vCPUs (AMD EPYC), summing to 4.3 min.", "r²SCAN+U single point, 2 runs (18 atoms, 48 k-points, spin-polarised): 21 to 23 s each on 4 vCPUs (AMD EPYC).", "UppASD, classical Heisenberg Monte Carlo temperature scan with the model's ground state and spin waves (4 spins and 36 couplings per cell, supercells of some thousands of spins): 30 s on 16 vCPUs (AMD EPYC).", "Together these used 80 vCPU-minutes."]}}